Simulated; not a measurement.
{"formula": "K5AlW6O22", "space_group": "C2", "property": "Bader charges", "method": {"name": "r²SCAN, with Bader's analysis of the density", "program": "our DFT code", "known_error": "In our tests on over 100 crystals, our DFT code's and VASP's mean charges of an element differed by 0.01 e in the median, and by about 0.3 e at most, in perchlorates, where our DFT code's match a calculation with all the electrons."}, "notes": ["Sites are numbered by element in the order of the structure's list, and are given only where an element's atoms differ by 0.05 e or more.", "A Bader charge is not an oxidation state: in a salt it's usually smaller, and in an alloy it also counts how the atoms share the space.", "Our own script averages the atoms' charges, and gives any maximum of the density on a bond between two like atoms of a non-metal or metalloid to those atoms.", "The values leave out spin–orbit coupling.", "The remaining notes are on the crystal's structure and ground state.", "In a wide-gap oxide of Ti, V, Nb, Ta, Mo or W, the gap in r²SCAN is typically 0 to 15% below the measured edge of absorption, by our tests."], "structure": {"cell": {"a": 13.55, "b": 7.745, "c": 20.307, "beta": 99.69}, "sites": [["K", "2a", 0, 0, 0], ["K", "2b", 0, 0.3538, 0.5], ["K", "4c", 0.0421, 0.1989, 0.2966], ["K", "4c", 0.0891, 0.6232, 0.8012], ["K", "4c", 0.1642, 0.8647, 0.1785], ["K", "4c", 0.1893, 0.9383, 0.6722], ["Al", "2a", 0, 0.4675, 0], ["Al", "2b", 0, 0.837, 0.5], ["W", "4c", 0.0788, 0.7229, 0.3554], ["W", "4c", 0.1381, 0.0734, 0.8644], ["W", "4c", 0.1517, 0.3767, 0.1437], ["W", "4c", 0.2053, 0.4118, 0.6373], ["W", "4c", 0.2262, 0.6778, 0.9966], ["W", "4c", 0.2276, 0.0435, 0.4978], ["O", "4c", -0.001, 0.8652, 0.3043], ["O", "4c", 0.0176, 0.7168, 0.4304], ["O", "4c", 0.0325, 0.9428, 0.8652], ["O", "4c", 0.0458, 0.5252, 0.3177], ["O", "4c", 0.0569, 0.3435, 0.0677], ["O", "4c", 0.0951, 0.5407, 0.1824], ["O", "4c", 0.0956, 0.5992, 0.9758], ["O", "4c", 0.1036, 0.2687, 0.6296], ["O", "4c", 0.1089, 0.966, 0.5219], ["O", "4c", 0.1125, 0.2495, 0.8102], ["O", "4c", 0.1391, 0.1784, 0.9501], ["O", "4c", 0.1389, 0.1963, 0.1934], ["O", "4c", 0.1641, 0.5312, 0.5541], ["O", "4c", 0.1721, 0.9237, 0.4082], ["O", "4c", 0.1949, 0.5743, 0.6952], ["O", "4c", 0.199, 0.57, 0.4217], ["O", "4c", 0.1988, 0.7636, 0.3115], ["O", "4c", 0.2064, 0.9244, 0.8122], ["O", "4c", 0.1996, 0.2609, 0.4785], ["O", "4c", 0.2065, 0.8953, 0.0164], ["O", "4c", 0.2189, 0.5623, 0.0868], ["O", "4c", 0.2414, 0.1975, 0.0845]], "relaxed_in": "r²SCAN", "starting_structure": "a calculated one from the Materials Cloud three-dimensional crystals database, as copied in the data set Massive Atomic Diversity"}, "values": {"mean_charges_e": {"K": 0.89, "Al": 2.58, "W": 3.04, "O": -1.15}, "charges_of_unlike_sites_e": {"W1": 3.07, "W2": 2.98, "W3": 3.06, "W4": 2.98, "W5": 3.09, "W6": 3.09, "O1": -1.08, "O2": -1.34, "O3": -1.07, "O4": -1.02, "O5": -1.34, "O6": -1.03, "O7": -1.32, "O8": -1.07, "O9": -1.33, "O10": -1.06, "O11": -1.15, "O12": -1.06, "O13": -1.15, "O14": -1.27, "O15": -1.04, "O16": -1.11, "O17": -1.18, "O18": -1.19, "O19": -1.07, "O20": -1.08, "O21": -1.26, "O22": -1.11}, "mean_basin_volumes_Å3": {"K": 20.4, "Al": 3.6, "W": 9.7, "O": 16.3}}, "ground_state": {"method": "r²SCAN", "program": "our DFT code", "energy_above_hull_meV_per_atom": 11, "magnetic_order": "none"}, "run_times": {"this_property": ["Our DFT code, r²SCAN single point with Bader charges (68 atoms, 50 k-points): 2.3 min on 16 vCPUs (Intel Xeon)."]}}